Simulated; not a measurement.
{"formula": "C30H18N4O6", "space_group": "P1", "property": "band gap", "method": {"name": "HSE06, without phonons or spin–orbit coupling, but for the values that name the coupling", "program": "dft", "known_error": ""}, "notes": ["Coordinates of k are in the reciprocal axes of the conventional cell."], "structure": {"cell": {"a": 7.187, "b": 7.68, "c": 11.658, "alpha": 96.11, "beta": 105.14, "gamma": 107.3}, "sites": [["C", "1a", 0, 0, 0], ["C", "1a", 0.0221, 0.1655, 0.6167], ["C", "1a", 0.104, 0.673, 0.4633], ["C", "1a", 0.1251, 0.1434, 0.2068], ["C", "1a", 0.142, 0.6171, 0.268], ["C", "1a", 0.1689, 0.1699, 0.4519], ["C", "1a", 0.1905, 0.1931, 0.5773], ["C", "1a", 0.2249, 0.7104, 0.3867], ["C", "1a", 0.321, 0.1893, 0.2894], ["C", "1a", 0.342, 0.2035, 0.4106], ["C", "1a", 0.3179, 0.6712, 0.9311], ["C", "1a", 0.3366, 0.5272, 0.9881], ["C", "1a", 0.4288, 0.0057, 0.9276], ["C", "1a", 0.4482, 0.8561, 0.9849], ["C", "1a", 0.488, 0.5622, 0.1007], ["C", "1a", 0.5618, 0.1828, 0.9784], ["C", "1a", 0.6068, 0.891, 0.0969], ["C", "1a", 0.622, 0.7391, 0.153], ["C", "1a", 0.7225, 0.2144, 0.0855], ["C", "1a", 0.7526, 0.0737, 0.1449], ["C", "1a", 0.7983, 0.0851, 0.41], ["C", "1a", 0.7977, 0.7019, 0.8211], ["C", "1a", 0.8015, 0.8749, 0.7939], ["C", "1a", 0.8242, 0.1092, 0.5323], ["C", "1a", 0.8906, 0.6868, 0.9383], ["C", "1a", 0.905, 0.5471, 0.4195], ["C", "1a", 0.9056, 0.0286, 0.8858], ["C", "1a", 0.9444, 0.4857, 0.234], ["C", "1a", 0.949, 0.1082, 0.2408], ["C", "1a", 0.9691, 0.1171, 0.3662], ["H", "1a", 0.0408, 0.1864, 0.7129], ["H", "1a", 0.2253, 0.6387, 0.2028], ["H", "1a", 0.2035, 0.6467, 0.8439], ["H", "1a", 0.2355, 0.3858, 0.9474], ["H", "1a", 0.3431, 0.233, 0.641], ["H", "1a", 0.3101, 0.9769, 0.8417], ["H", "1a", 0.3794, 0.809, 0.4213], ["H", "1a", 0.4526, 0.2172, 0.2564], ["H", "1a", 0.4921, 0.2449, 0.477], ["H", "1a", 0.5005, 0.4484, 0.146], ["H", "1a", 0.5519, 0.2991, 0.9352], ["H", "1a", 0.6465, 0.045, 0.3452], ["H", "1a", 0.6924, 0.0873, 0.5649], ["H", "1a", 0.7417, 0.764, 0.2378], ["H", "1a", 0.7237, 0.8845, 0.7033], ["H", "1a", 0.8085, 0.5219, 0.4779], ["H", "1a", 0.8853, 0.5524, 0.9604], ["H", "1a", 0.9106, 0.1672, 0.8728], ["O", "1a", 0.0738, 0.7326, 0.6536], ["O", "1a", 0.114, 0.1536, 0.0871], ["O", "1a", 0.364, 0.8726, 0.6261], ["O", "1a", 0.6099, 0.5544, 0.6252], ["O", "1a", 0.7177, 0.3893, 0.7498], ["O", "1a", 0.8689, 0.3913, 0.1178], ["N", "1a", 0.1862, 0.7653, 0.5893], ["N", "1a", 0.7017, 0.5381, 0.7259], ["N", "1a", 0.8266, 0.4533, 0.3054], ["N", "1a", 0.9907, 0.8351, 0.0274]], "relaxed_in": "r²SCAN+rVV10", "starting_structure": "a measured one from the Crystallography Open Database"}, "values": {"band_gap_eV": 2.64, "gap_type": "indirect", "valence_top_at": "zone-boundary point k = (0, 0, 0.5)", "conduction_bottom_at": "zone-boundary point k = (0, 0.5, −0.5)", "least_direct_gap_eV": 2.68, "least_direct_gap_at": "zone-boundary point k = (0, 0.5, −0.5)", "band_gap_with_spin_orbit_eV": 2.64}, "ground_state": {"method": "r²SCAN+rVV10", "program": "dft", "energy_above_hull_meV_per_atom": 361, "band_gap_eV": 1.92, "magnetic_order": "none"}, "notes_on_the_results": {"notes": ["Spin–orbit coupling doesn't change the gap in r²SCAN on this structure, and so is taken not to change HSE06's.", "The remaining notes are on the crystal's structure and ground state.", "Its volume ends 7% smaller than in the measured structure from which it began. The calculation leaves out thermal and zero-point expansion."]}, "run_times": {"this_property": ["HSE06 single point with band energies (58 atoms, 18 k-points, bands at 6 k-points): 70 s on 32 vCPUs (Intel Xeon).", "r²SCAN single point, 2 runs (58 atoms): 19 s (18 k-points) and 51 s (80 k-points) on 16 vCPUs (Intel Xeon).", "r²SCAN single point with band energies, 2 runs (58 atoms, 18 k-points): 41 s (bands at 30 k-points) and 74 s (bands at 80 k-points) on 16 vCPUs (Intel Xeon).", "r²SCAN+SOC single point with band energies (58 atoms, 18 k-points, with a search for the band edges over many further k-points): 3.5 min on 16 vCPUs (Intel Xeon).", "Together these used 2.4 vCPU-hours.", "Of these, the runs added for a study of the band edges with spin–orbit coupling (methods run: r²SCAN, r²SCAN+SOC) used 1.7 vCPU-hours.", "A calculation may also rest on runs that weren't added for it."]}}